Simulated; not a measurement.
{"formula": "RbLi6IrO6", "space_group": "R-3m", "property": "band gap", "method": {"name": "HSE06, without phonons or spin–orbit coupling", "program": "dft", "known_error": "In our one test on a magnet of a 4d or 5d metal HSE06's gap was about 2 eV wider than the measured one, and in 44 magnetic insulators of 3d metals it missed by 0.7 eV on average."}, "notes": ["Whether the gap is direct is judged in the zone of the magnetic cell, which is twice as large as the crystal's primitive cell and folds its bands.", "Spin–orbit coupling, which is left out, may change this gap.", "The remaining notes are on the crystal's structure and ground state.", "The magnetic orders were compared without spin–orbit coupling, which is strong on Ir, and can change which is lowest.", "r²SCAN can choose the wrong magnetic order, or give one to a crystal that really has none."], "caution": "Some of these results are doubtful; see the notes after them.", "structure": {"cell": {"a": 8.209, "c": 7.169}, "sites": [["Rb", "3a", 0, 0, 0], ["Li", "18g", 0.3388, 0, 0.5], ["Ir", "3b", 0, 0, 0.5], ["O", "18h", 0.1176, 0.8824, 0.6545]], "relaxed_in": "r²SCAN", "starting_structure": "a calculated one, made by putting other elements into a structure from the Materials Project or the Crystallography Open Database and relaxing it with the learned potential PET-OMat"}, "values": {"band_gap_eV": 1.69, "gap_type": "indirect, but nearly direct", "least_direct_gap_eV": 1.71, "band_gap_with_spin_orbit_eV": null}, "ground_state": {"method": "r²SCAN", "program": "dft", "energy_above_hull_meV_per_atom": 4, "band_gap_eV": 0.38, "band_gap_with_spin_orbit_eV": 0.35, "magnetic_order": "antiferromagnetic"}, "notes_on_the_results": {"notes": ["HSE06 can hold up moments and open a false gap in a compound of a 4d or 5d metal that is really a metal, as many ruthenates and molybdates are.", "HSE06 with spin–orbit coupling isn't set up here for magnets. The change that the coupling makes in r²SCAN would leave a gap of 1.66 eV, but what it does to this partly filled shell there needn't hold in HSE06.", "The remaining notes are on the crystal's structure and ground state.", "The pattern of the opposed spins is in doubt, since the order that was lowest in rougher runs seems to lack a change of structure by which the ground state gained.", "A distortion to a lower symmetry strains the crystal by up to 1.2% and shifts atoms by up to 0.03 Å, which is averaged out in the structure that is given.", "By the formula's charges, its Ir has four 5d electrons, and in an octahedron spin–orbit coupling usually leaves such an ion with no moment (J = 0). So the real crystal may well have no moments on Ir, and no order of them. In our tests K₂OsBr₆ and Ba₂YIrO₆ kept their moments even with the coupling, though both are really non-magnetic (Warzanowski et al., doi:10.1103/PhysRevB.108.125120, 2023; and Hammerath et al., arXiv:1707.06027, 2017)."]}, "run_times": {"this_property": ["HSE06 single point with band energies (28 atoms, 36 k-points, bands at 7 k-points, spin-polarised): 26 s on 16 vCPUs (AMD EPYC)."]}}